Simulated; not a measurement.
{"material": "amorphous Ti₅₇La₂₈Bi₉Pb₆ oxide", "family": "optical oxide films and glasses", "design": {"base": "Ti", "second": "La", "second_percent": 28, "third": "Pb", "third_percent": 6, "fourth": "Bi", "fourth_percent": 9}, "nominal_atomic_percent": {"Bi": 3.27, "La": 10.16, "O": 63.7, "Pb": 2.18, "Ti": 20.69}, "method": "One cell of this glass, which learned potentials quenched from the melt and DFT then relaxed. One cell's values scatter about the glass's. Springs kept the hot anions from pairing. So fast a quench leaves more disorder than a real glass has, and the composition may really crystallise or unmix. VASP then calculated the cells in r²SCAN+rVV10 at one k-point, without spin. A cell counts as relaxed if no force is over 0.15 eV/Å. A learned potential proposes how the ions follow a strain or a field, and directions in which it slides are pinned. That can leave one cell's modulus a fifth too high. The moduli are Voigt's averages, an upper bound. Neighbours are counted within 1.32 times the cation's usual distance to its three nearest anions, and their means are over the cations. The mean bond length averages each kind of bond's median. The formation energy is from the elements' crystals and molecules, whose runs had their own cutoff and k-meshes, with no correction. The electrons' responses are plain r²SCAN's. The spectrum is of independent electrons on a finer mesh, with the empty bands raised by HSE06's shift. Tauc's line is fitted where α is 30,000 to 200,000 per cm, and no gap is given where it ends well below the cells' lowest transitions. The index is at 633 nm, from ε∞ in a finite field, with that spectrum's dispersion.", "check_against_measurements": {"summary": "Against measurements on dense films and bulk glasses of oxides and oxynitrides, this method's mean error, and its root-mean-square error in a change, were: density 1% low and 5% (45 cases); Young's modulus 18% low and 21% (29 cases); index 1% high and 3% (34 cases); dielectric constant κ 3% low and 37% (76 cases); Tauc gap 13% low and 23% (31 cases, and 1 with no value). Over amorphous materials of all sorts, they were 1% high and 2% for 50 bond lengths, and 1% high and 13% for 53 coordination numbers. No formation energy or thermal conductivity was compared.", "properties": {"density": {"bar": "met", "least_change_taken_as_resolved": "12%"}, "Young's modulus": {"bar": "missed, with an error in a change of 21% (23% among films), against a bar of 11% and 64% for predicting no change", "least_change_taken_as_resolved": "26%"}, "refractive index": {"bar": "missed, with an error in a change of 4.1% among films, against a bar of 3.5% and 19% for predicting no change", "least_change_taken_as_resolved": "7%"}, "dielectric constant κ": {"bar": "missed, with an error in a change of 37% (45% among films), against a bar of 15% and 90% for predicting no change", "least_change_taken_as_resolved": "57%"}, "Tauc gap": {"bar": "missed, with an error in a change of 23%, against a bar of 9% and 39% for predicting no change", "least_change_taken_as_resolved": "26%"}, "mean bond length": {"bar": "missed, with an error in a change of 2.7% among films, against a bar of 2% and 22% for predicting no change", "least_change_taken_as_resolved": "4%"}, "mean coordination number": {"bar": "missed, with an error in a change of 13% (15% among films), against a bar of 10% and 69% for predicting no change", "least_change_taken_as_resolved": "17%"}}}, "atoms_in_the_cell": {"Bi": 4, "La": 10, "O": 63, "Pb": 2, "Ti": 20}, "density_g_per_cm3": 5.465, "youngs_modulus_gpa": 83.723, "mean_coordination": 5.806, "mean_bond_length_angstrom": 2.189, "formation_energy_ev_per_atom": -3.197, "bulk_modulus_gpa": 72.521, "shear_modulus_gpa": 32.014, "failures": [], "structure_from_the_learned_potential": {"cubic_cell_side_angstrom": 11.179, "positions_angstrom": {"Bi": [[4.598, 4.987, 9.982], [6.786, 6.025, 6.919], [10.768, 5.527, 0.712], [8.644, 5.703, 3.666]], "La": [[6.422, 1.233, 4.684], [1.45, 0.399, 6.813], [8.977, 10.989, 7.538], [5.071, 2.257, 1.099], [1.598, 9.809, 1.992], [9.758, 3.511, 6.782], [0.044, 1.797, 0.513], [0.145, 7.849, 5.019], [7.605, 7.87, 10.512], [3.707, 6.503, 2.003]], "O": [[9.297, 5.974, 10.255], [4.239, 4.392, 0.806], [8.337, 3.866, 8.832], [8.578, 1.469, 0.956], [0.299, 0.696, 2.73], [1.595, 9.583, 5.644], [5.046, 8.709, 1.502], [9.904, 0.607, 10.035], [6.74, 7.664, 5.638], [6.833, 2.997, 2.832], [5.131, 9.807, 4.175], [1.707, 7.561, 1.146], [2.384, 8.142, 8.706], [5.8, 0.457, 2.464], [7.853, 7.137, 8.276], [5.425, 3.255, 5.514], [8.673, 1.17, 3.619], [10.797, 5.812, 3.293], [0.965, 10.834, 10.983], [10.949, 8.999, 3.05], [6.876, 10.119, 0.451], [0.042, 10.265, 8.239], [9.567, 10.02, 0.846], [0.406, 4.931, 8.081], [0.252, 8.175, 10.231], [8.75, 5.375, 5.784], [0.235, 2.232, 8.004], [8.962, 9.494, 9.521], [6.588, 5.72, 10.651], [7.868, 1.987, 7.085], [0.692, 3.709, 1.85], [3.237, 4.289, 5.832], [3.477, 6.659, 10.68], [9.437, 9.009, 6.209], [9.043, 7.705, 4.083], [4.64, 6.449, 7.864], [7.754, 9.603, 3.251], [7.284, 10.554, 5.914], [10.448, 1.021, 5.792], [6.767, 3.09, 10.633], [5.149, 5.471, 3.617], [1.181, 2.467, 4.294], [2.772, 11.109, 3.907], [3.722, 1.328, 6.45], [0.058, 3.859, 10.464], [2.029, 2.048, 10.145], [0.447, 4.646, 5.534], [2.037, 6.767, 6.386], [8.883, 7.355, 1.437], [5.388, 2.767, 8.298], [8.967, 4.182, 1.082], [5.47, 8.979, 9.589], [3.088, 9.542, 11.084], [9.887, 3.28, 3.675], [3.937, 2.526, 3.288], [4.09, 9.087, 6.516], [4.579, 0.415, 10.703], [2.59, 1.084, 1.397], [2.784, 8.255, 3.655], [2.718, 3.812, 8.109], [7.353, 0.652, 9.41], [2.878, 11.033, 8.668], [2.501, 4.964, 3.465]], "Pb": [[5.073, 10.711, 7.902], [10.181, 7.039, 8.39]], "Ti": [[1.113, 3.354, 9.058], [9.28, 8.853, 2.313], [2.366, 1.512, 3.153], [3.318, 9.486, 4.789], [8.408, 0.03, 10.993], [8.459, 2.646, 2.387], [10.481, 1.498, 4.06], [3.393, 7.622, 7.383], [2.685, 0.33, 10.354], [1.723, 5.006, 6.719], [7.106, 2.368, 8.779], [10.794, 9.936, 9.933], [6.018, 9.88, 2.618], [4.172, 2.966, 6.911], [7.989, 4.518, 10.579], [0.783, 4.3, 3.55], [2.193, 7.967, 10.567], [4.196, 4.166, 4.223], [7.912, 8.929, 5.192], [5.052, 9.805, 11.064]]}}, "structure_relaxed_by_dft": {"cubic_cell_side_angstrom": 11.185, "positions_angstrom": {"Bi": [[4.624, 4.996, 9.987], [6.775, 6.015, 6.905], [10.749, 5.588, 0.732], [8.65, 5.689, 3.667]], "La": [[6.35, 1.207, 4.664], [1.455, 0.419, 6.825], [8.974, 11.004, 7.53], [5.048, 2.263, 1.091], [1.59, 9.822, 1.983], [9.778, 3.514, 6.792], [0.06, 1.823, 0.496], [0.141, 7.864, 5.026], [7.613, 7.881, 10.51], [3.716, 6.512, 2.012]], "O": [[9.293, 5.986, 10.262], [4.237, 4.399, 0.82], [8.374, 3.85, 8.868], [8.579, 1.456, 0.97], [0.277, 0.711, 2.714], [1.599, 9.602, 5.647], [5.036, 8.711, 1.524], [9.909, 0.58, 10.07], [6.723, 7.672, 5.626], [6.818, 2.99, 2.832], [5.128, 9.897, 4.186], [1.702, 7.54, 1.143], [2.416, 8.155, 8.719], [5.811, 0.454, 2.419], [7.838, 7.139, 8.274], [5.432, 3.249, 5.502], [8.661, 1.179, 3.639], [10.806, 5.804, 3.286], [0.961, 10.839, 10.983], [10.95, 8.998, 3.048], [6.871, 10.099, 0.449], [0.043, 10.29, 8.229], [9.532, 9.976, 0.851], [0.422, 4.937, 8.085], [0.263, 8.173, 10.223], [8.746, 5.374, 5.805], [0.222, 2.231, 8.026], [8.991, 9.474, 9.497], [6.594, 5.738, 10.669], [7.887, 2.005, 7.096], [0.717, 3.676, 1.875], [3.271, 4.314, 5.842], [3.534, 6.691, 10.705], [9.436, 9.01, 6.21], [9.044, 7.704, 4.088], [4.626, 6.453, 7.862], [7.748, 9.593, 3.255], [7.279, 10.561, 5.911], [10.454, 1.018, 5.802], [6.754, 3.108, 10.647], [5.159, 5.494, 3.635], [1.166, 2.454, 4.317], [2.741, 11.117, 3.879], [3.748, 1.318, 6.437], [0.097, 3.892, 10.485], [2.034, 2.042, 10.135], [0.457, 4.643, 5.541], [2.015, 6.777, 6.391], [8.911, 7.305, 1.454], [5.411, 2.795, 8.279], [8.976, 4.173, 1.086], [5.475, 8.989, 9.587], [3.086, 9.542, 11.103], [9.881, 3.289, 3.698], [3.934, 2.513, 3.299], [4.098, 9.096, 6.507], [4.58, 0.409, 10.707], [2.583, 1.084, 1.384], [2.789, 8.274, 3.652], [2.725, 3.799, 8.099], [7.38, 0.669, 9.43], [2.886, 11.029, 8.667], [2.511, 4.953, 3.469]], "Pb": [[5.092, 10.705, 7.905], [10.182, 7.044, 8.379]], "Ti": [[1.12, 3.368, 9.063], [9.282, 8.832, 2.321], [2.352, 1.526, 3.139], [3.314, 9.512, 4.784], [8.41, 0.031, 11.016], [8.455, 2.633, 2.408], [10.481, 1.495, 4.068], [3.387, 7.633, 7.37], [2.679, 0.324, 10.353], [1.736, 5.008, 6.722], [7.13, 2.38, 8.779], [10.803, 9.934, 9.915], [6.015, 9.883, 2.616], [4.184, 2.966, 6.906], [7.995, 4.512, 10.608], [0.784, 4.282, 3.558], [2.209, 7.962, 10.574], [4.204, 4.173, 4.221], [7.909, 8.934, 5.199], [5.052, 9.812, 11.07]]}}, "run_times": ["melt and quench on the learned potential PET-MAD-S 1.6 (with VASP's single points, to correct its pressure), 6 runs (99 to 102 atoms): 4,873 to 7,603 s each on 4 vCPUs (AMD EPYC, Intel Xeon).", "r²SCAN+rVV10 relaxation in VASP, 6 runs (99 to 102 atoms): 535 to 1,393 s each on 16 vCPUs (AMD EPYC, Intel Xeon).", "r²SCAN response to a field in VASP, 4 runs (99 to 102 atoms): 1,566 to 2,298 s each on 16 vCPUs (AMD EPYC, Intel Xeon).", "r²SCAN response to a field in VASP (again, by damped steps, as the Born charges had missed their sum rule), 3 runs (99 to 102 atoms): 2,344 to 3,514 s each on 16 vCPUs (AMD EPYC, Intel Xeon).", "r²SCAN+rVV10 force constants in VASP, 4 runs (99 to 102 atoms): 1,014 to 1,534 s each on 16 vCPUs (AMD EPYC).", "r²SCAN+rVV10 elastic constants in VASP, 5 runs (99 to 102 atoms): 1,198 to 2,104 s each on 16 vCPUs (AMD EPYC, Intel Xeon).", "HSE06 levels in VASP, 4 runs (99 to 102 atoms): 349 to 848 s each on 16 vCPUs (AMD EPYC, Intel Xeon).", "r²SCAN optical spectrum in VASP, 4 runs (99 to 102 atoms): 609 to 1,315 s each on 16 vCPUs (AMD EPYC).", "r²SCAN+rVV10 elastic constants in VASP, with no result: 4,217 s on 16 vCPUs (AMD EPYC)."]}